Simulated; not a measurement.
{"material": "ZrO2 with Sr on 6.25% of the cation sites and compensating vacancies on 3.12% of the O sites, with the dopants in quasi-random arrangement 3, stress-free", "wanted": "its permittivity, stiffness and piezoelectric constants", "series": ["ZrO2 with 2 Sr on cation sites and 2 anion vacancies, in a cell of 32 formula units, stress-free: the dopants' arrangement changes"], "method": "Plane-wave PAW DFT in our DFT code, at 0 K, in a neutral periodic cell of 32 formula units, Zr30Sr2O62, with a smooth cutoff centred at 570 eV (510 in HSE06). Structures were searched with the learned potential PET-MAD, and relaxed on the forces of r²SCAN+rVV10. The cations are in one fixed quasi-random arrangement. Vacancies and guest anions are on the lowest sites that a search of each stress-free phase found. The search for the tetragonal phase leans against forms in which Hf and Zr lose their eighth bond, so such a form can lie lower. The cell's edges are relaxed and its angles held, but for the monoclinic one. Values in r²SCAN, PBEsol, LDA and HSE06 are each relaxed again in that functional, on its own lattice. Gaps are between the last filled and the first empty level on four k-points that include Γ, after a search for lower electronic states. Optical permittivities and Born charges are by perturbation theory, on k-points that our DFT code refines. The ions' harmonic response, the stiffness and the Berry phases are by finite differences on the k-point (¼, ¼, ¼), and in HSE06 on those four points.", "definitions": "Permittivities are relative and at fixed strain, stiffnesses are at fixed field, and piezoelectric constants are the proper ones. All are those of one domain, with no part from moving walls, hopping defects or a change of phase. Axes 1, 2 and 3 are x, y and z, which lie along or near each cell's a, b and c. In the polar phase a is the long axis, and c points along the polarisation as counted from the fluorite structure. The tetragonal phase has a cell like the fluorite's, and its fourfold axis is that of its largest shift, which is usually a. d33f is along c, with the plane across it clamped. A mean is a third of the trace. The effective polar frequency is that at which one vibration with all the Born charges' strength would give the ions' part of the permittivity. The shifts are means along axis 3, for a field or a strain along it, and linearity is tested only there. Coordinations are Hoppe's effective ones.", "known_errors": ["Mean errors of r²SCAN+rVV10 against measurements at room temperature, with marks that were set beforehand: monoclinic and polar fluorites' static permittivity, 17% on 4 values (mark 25%); bulk yttria-stabilised zirconia's static permittivity, 21% on 4 values (mark 20%) and 44% on 1 change with doping, which misses; doped tetragonal and cubic films' static permittivity, 41% on 6 values (mark 25%), which misses; yttria-stabilised zirconia's optical permittivity, 9% on 1 value (mark 10%).", "For HfO2 and its alloys alone, the sizes were off by these amounts: static permittivity −31 to +145% (8 values).", "For ZrO2 and its alloys alone, the sizes were off by these amounts: static permittivity −11 to +27% (6 values); optical permittivity +9% (1 value).", "Laboratories differ by up to about half on these permittivities. Stiffnesses, piezoelectric constants, strained films and uncompensated vacancies weren't checked against measurements.", "Against denser k-meshes, in one or two doped cells, the semilocal permittivities, stiffnesses and e33 moved by 0.2% at most, and the shears' e by under 2%, but the one k-point splits tetragonal HfO2's two equal principal values by up to 6%.", "In 16 polar cells VASP, along our DFT code's patterns of shifts, differed on average by 2.9% in the ions' part of ε33, 3.7% in e33 and 0.6% in C33.", "In 3 doped hafnias, the standard deviation between two or three quasi-random arrangements was 0 to 2% in the monoclinic phase's mean static permittivity, 1 to 5% in the polar one's, 18 to 39% in the tetragonal one's and 7 to 43% in e33.", "In 5 doped zirconias, the standard deviation between two or three quasi-random arrangements was 0 to 1% in the monoclinic phase's mean static permittivity, 1 to 10% in the polar one's, 2 to 7% in the tetragonal one's and 3 to 32% in e33."], "doubts": ["Some of these results are doubtful; see the notes after them."], "phases": {"polar orthorhombic (Pca2₁)": {"mean_static_permittivity": {"r²SCAN+rVV10": 25.3, "r²SCAN": 26.2, "PBEsol": 26.7, "LDA": 25.1, "HSE06": 25.5}, "static_permittivity_11_22_33": {"r²SCAN+rVV10": [22.0, 25.2, 28.7], "r²SCAN": [22.8, 26.3, 29.5], "PBEsol": [23.3, 27.1, 29.6], "LDA": [21.7, 25.3, 28.4], "HSE06": [22.2, 25.4, 28.7]}, "mean_optical_permittivity": {"r²SCAN+rVV10": 4.92, "r²SCAN": 4.89, "PBEsol": 5.36, "LDA": 5.35, "HSE06": 4.55}, "e33_C_per_m2": {"r²SCAN+rVV10": -1.47, "r²SCAN": -1.25, "PBEsol": -1.37, "LDA": -1.64, "HSE06": -1.18}, "e31_C_per_m2": {"r²SCAN+rVV10": -1.27, "r²SCAN": -1.5, "PBEsol": -1.18, "LDA": -0.75, "HSE06": -1.6}, "e32_C_per_m2": {"r²SCAN+rVV10": -2.04, "r²SCAN": -1.99, "PBEsol": -1.91, "LDA": -1.9, "HSE06": -1.92}, "e15_C_per_m2": {"r²SCAN+rVV10": -0.23, "r²SCAN": -0.3, "PBEsol": -0.23, "LDA": -0.11, "HSE06": -0.34}, "e24_C_per_m2": {"r²SCAN+rVV10": 0.55, "r²SCAN": 0.53, "PBEsol": 0.59, "LDA": 0.64, "HSE06": 0.47}, "d33_pm_per_V": {"r²SCAN+rVV10": -2.4, "r²SCAN": -1.4, "PBEsol": -2.2, "LDA": -3.6, "HSE06": -1.1}, "d31_pm_per_V": {"r²SCAN+rVV10": -1.1, "r²SCAN": -2.6, "PBEsol": -1.1, "LDA": 1.1, "HSE06": -3.4}, "d32_pm_per_V": {"r²SCAN+rVV10": -5.0, "r²SCAN": -4.8, "PBEsol": -4.9, "LDA": -5.0, "HSE06": -4.3}, "d15_pm_per_V": {"r²SCAN+rVV10": -3.2, "r²SCAN": -4.5, "PBEsol": -3.4, "LDA": -1.5, "HSE06": -5.5}, "d24_pm_per_V": {"r²SCAN+rVV10": 7.1, "r²SCAN": 7.1, "PBEsol": 8.1, "LDA": 8.3, "HSE06": 6.1}, "d33f_pm_per_V": {"r²SCAN+rVV10": -4.41, "r²SCAN": -3.73, "PBEsol": -4.24, "LDA": -4.9, "HSE06": -3.39}, "C11_C22_C33_GPa": {"r²SCAN+rVV10": [340, 331, 335], "r²SCAN": [322, 332, 338], "PBEsol": [328, 323, 326], "LDA": [358, 340, 337], "HSE06": [318, 347, 352]}, "C23_C13_C12_GPa": {"r²SCAN+rVV10": [112, 106, 131], "r²SCAN": [113, 99, 123], "PBEsol": [112, 106, 130], "LDA": [117, 122, 148], "HSE06": [116, 96, 120]}, "C44_C55_C66_GPa": {"r²SCAN+rVV10": [78, 73, 99], "r²SCAN": [76, 67, 94], "PBEsol": [72, 68, 93], "LDA": [77, 76, 101], "HSE06": [77, 65, 94]}, "Hill_bulk_and_shear_moduli_GPa": {"r²SCAN+rVV10": [189, 92], "r²SCAN": [184, 89], "PBEsol": [185, 87], "LDA": [201, 93], "HSE06": [186, 90]}, "gap_eV": {"r²SCAN+rVV10": 3.94, "r²SCAN": 3.98, "PBEsol": 3.5, "LDA": 3.46, "HSE06": 5.09}, "lattice_constants_A": {"r²SCAN+rVV10": [5.295, 5.073, 5.126], "r²SCAN": [5.311, 5.086, 5.142], "PBEsol": [5.281, 5.063, 5.115], "LDA": [5.235, 5.028, 5.074], "HSE06": [5.294, 5.074, 5.128]}, "what_explains_them_in_r²SCAN+rVV10": {"volume_per_cation_site_A3": 34.43, "density_g_per_cm3": 5.884, "by_element": {"Sr": {"coordination": 6.3, "bond_A": 2.448, "bader_charge_e": 1.59, "mean_born_charge_e": 2.65, "shift_against_O_pm_per_MV_per_cm": 1.02, "shift_against_O_pm_per_percent_of_strain": -2.69}, "Zr": {"coordination": 6.5, "bond_A": 2.138, "bader_charge_e": 2.68, "mean_born_charge_e": 5.3, "shift_against_O_pm_per_MV_per_cm": 1.05, "shift_against_O_pm_per_percent_of_strain": -1.08}, "O": {"coordination": 3.3, "bond_A": 2.142, "bader_charge_e": -1.35, "mean_born_charge_e": -2.65}}, "largest_shear_stress_that_the_held_shape_leaves_GPa": 0.2, "anions'_mean_polar_shift_A": 0.278, "vacancies'_and_guest_anions'_sites": [{"what": "anion vacancy", "bonded_sites": ["Sr", "Zr", "Zr"], "nearest_dopant_A": 2.0, "nearest_vacancy_A": 7.2}, {"what": "anion vacancy", "bonded_sites": ["Sr", "Zr", "Zr"], "nearest_dopant_A": 2.0, "nearest_vacancy_A": 7.2}], "effective_polar_frequency_per_cm": 293, "ions'_part_of_the_permittivity_33": {"linear": 23.9, "between fields of ±1 MV/cm": 23.9}, "with_the_ions_clamped": {"e33_C_per_m2": 0.55, "C33_GPa": 396}, "ions'_part_of_e33_C_per_m2": {"linear": -2.03, "between strains of ±0.5%": -2.03}}}, "tetragonal (P4₂/nmc)": {"mean_static_permittivity": {"r²SCAN+rVV10": 34.6, "r²SCAN": 35.9, "PBEsol": 37.9, "LDA": 33.6, "HSE06": 34.6}, "static_permittivity's_principal_values": {"r²SCAN+rVV10": [28.7, 34.2, 41.0], "r²SCAN": [29.4, 35.2, 43.1], "PBEsol": [30.5, 37.0, 46.1], "LDA": [28.3, 33.0, 39.6], "HSE06": [28.6, 33.9, 41.4]}, "mean_optical_permittivity": {"r²SCAN+rVV10": 4.97, "r²SCAN": 4.95, "PBEsol": 5.43, "LDA": 5.45, "HSE06": 4.61}, "Hill_bulk_and_shear_moduli_GPa": {"r²SCAN+rVV10": [188, 70]}, "gap_eV": {"r²SCAN+rVV10": 4.56, "r²SCAN": 4.55, "PBEsol": 4.03, "LDA": 3.95, "HSE06": 5.72}, "lattice_constants_A": {"r²SCAN+rVV10": [5.161, 5.16, 5.11], "r²SCAN": [5.176, 5.176, 5.122], "PBEsol": [5.145, 5.145, 5.098], "LDA": [5.091, 5.091, 5.057], "HSE06": [5.158, 5.158, 5.105]}, "share_of_Hf_and_Zr_with_eight_bonds_of_those_that_vacancies_allow": {"r²SCAN+rVV10": 0.71, "r²SCAN": 0.62, "PBEsol": 0.71, "LDA": 0.89, "HSE06": 0.71}, "note": "In r²SCAN+rVV10 it's nearer to the cubic phase than to the tetragonal one.", "what_explains_them_in_r²SCAN+rVV10": {"volume_per_cation_site_A3": 34.02, "density_g_per_cm3": 5.954, "by_element": {"Sr": {"coordination": 7.6, "bond_A": 2.508, "bader_charge_e": 1.6, "mean_born_charge_e": 2.58, "shift_against_O_pm_per_MV_per_cm": 0.93}, "Zr": {"coordination": 6.7, "bond_A": 2.151, "bader_charge_e": 2.69, "mean_born_charge_e": 5.41, "shift_against_O_pm_per_MV_per_cm": 1.38}, "O": {"coordination": 3.4, "bond_A": 2.16, "bader_charge_e": -1.35, "mean_born_charge_e": -2.7}}, "largest_shear_stress_that_the_held_shape_leaves_GPa": 0.4, "anions'_mean_tetragonal_shift_along_a_b_c_A": [0.09, 0.09, 0.04], "vacancies'_and_guest_anions'_sites": [{"what": "anion vacancy", "bonded_sites": ["Zr", "Zr", "Zr", "Zr"], "nearest_dopant_A": 4.2, "nearest_vacancy_A": 6.3}, {"what": "anion vacancy", "bonded_sites": ["Zr", "Zr", "Zr", "Zr"], "nearest_dopant_A": 4.2, "nearest_vacancy_A": 6.3}], "effective_polar_frequency_per_cm": 247, "ions'_part_of_the_permittivity_33": {"linear": 34.3, "between fields of ±1 MV/cm": 34.5}}}, "monoclinic (P2₁/c)": {"mean_static_permittivity": {"r²SCAN+rVV10": 20.1, "r²SCAN": 20.6, "PBEsol": 20.9, "LDA": 19.6, "HSE06": 19.8}, "static_permittivity's_principal_values": {"r²SCAN+rVV10": [16.9, 20.9, 22.3], "r²SCAN": [17.3, 21.5, 22.9], "PBEsol": [17.6, 21.9, 23.4], "LDA": [16.4, 20.3, 21.9], "HSE06": [17.0, 20.5, 22.0]}, "mean_optical_permittivity": {"r²SCAN+rVV10": 4.77, "r²SCAN": 4.73, "PBEsol": 5.16, "LDA": 5.16, "HSE06": 4.4}, "Hill_bulk_and_shear_moduli_GPa": {"r²SCAN+rVV10": [154, 85]}, "gap_eV": {"r²SCAN+rVV10": 4.03, "r²SCAN": 4.1, "PBEsol": 3.59, "LDA": 3.53, "HSE06": 5.21}, "lattice_constants_A": {"r²SCAN+rVV10": [5.301, 5.144, 5.259], "r²SCAN": [5.335, 5.17, 5.261], "PBEsol": [5.307, 5.148, 5.241], "LDA": [5.252, 5.105, 5.208], "HSE06": [5.333, 5.17, 5.236]}, "what_explains_them_in_r²SCAN+rVV10": {"angles_deg": [90.0, 90.0, 98.7], "volume_per_cation_site_A3": 35.44, "density_g_per_cm3": 5.715, "by_element": {"Sr": {"coordination": 5.8, "bond_A": 2.405, "bader_charge_e": 1.59, "mean_born_charge_e": 2.66, "shift_against_O_pm_per_MV_per_cm": 0.66}, "Zr": {"coordination": 6.5, "bond_A": 2.137, "bader_charge_e": 2.67, "mean_born_charge_e": 5.23, "shift_against_O_pm_per_MV_per_cm": 0.61}, "O": {"coordination": 3.3, "bond_A": 2.141, "bader_charge_e": -1.34, "mean_born_charge_e": -2.62}}, "largest_shear_stress_that_the_held_shape_leaves_GPa": 0.9, "vacancies'_and_guest_anions'_sites": [{"what": "anion vacancy", "bonded_sites": ["Sr", "Zr", "Zr"], "nearest_dopant_A": 2.1, "nearest_vacancy_A": 7.1}, {"what": "anion vacancy", "bonded_sites": ["Sr", "Zr", "Zr"], "nearest_dopant_A": 2.1, "nearest_vacancy_A": 7.1}], "effective_polar_frequency_per_cm": 333, "ions'_part_of_the_permittivity_33": {"linear": 16.3, "between fields of ±1 MV/cm": 16.3}}}}, "changes": {"from": "ZrO2 with Sr on 6.25% of the cation sites and compensating vacancies on 3.12% of the O sites, stress-free", "the polar phase's mean static permittivity": {"r²SCAN+rVV10": -0.2, "r²SCAN": -0.4, "PBEsol": -0.1, "LDA": -0.1, "HSE06": -0.5, "methods_agree_on_the_sign": "too close to tell"}, "the polar phase's e33, in C/m²": {"r²SCAN+rVV10": 0.12, "r²SCAN": 0.12, "PBEsol": 0.08, "LDA": 0.09, "HSE06": 0.11, "methods_agree_on_the_sign": "yes"}, "the polar phase's d33 with its plane clamped, in pm/V": {"r²SCAN+rVV10": 0.31, "r²SCAN": 0.33, "PBEsol": 0.18, "LDA": 0.14, "HSE06": 0.3, "methods_agree_on_the_sign": "yes"}, "the tetragonal phase's mean static permittivity": {"r²SCAN+rVV10": -15.2, "r²SCAN": -35.0, "PBEsol": -14.2, "LDA": -4.6, "HSE06": -48.4, "methods_agree_on_the_sign": "yes"}, "the monoclinic phase's mean static permittivity": {"r²SCAN+rVV10": -0.7, "r²SCAN": -0.4, "PBEsol": -0.4, "LDA": -0.1, "HSE06": -0.4, "methods_agree_on_the_sign": "too close to tell"}}, "r²SCAN+rVV10_structure_of_the_polar_phase": {"cell_A": [[10.591, 0.0, 0.0], [0.0, 10.147, 0.0], [0.0, 0.0, 10.252]], "fractional_positions": {"Sr": "0.9969 0.0133 0.0032; 0.7469 0.7391 0.5007", "Zr": "0.9832 0.9929 0.5013; 0.0109 0.7644 0.7591; 0.0108 0.7624 0.2544; 0.9848 0.4873 0.9969; 0.0046 0.4936 0.4917; 0.0131 0.2636 0.7404; 0.0081 0.2651 0.2650; 0.7649 0.9903 0.7483; 0.7632 0.9875 0.2516; 0.7372 0.7614 0.0021; 0.7598 0.4818 0.7697; 0.7625 0.4895 0.2431; 0.7258 0.2516 0.0024; 0.7273 0.2591 0.4950; 0.4839 0.9869 0.9995; 0.4863 0.9856 0.5022; 0.5163 0.7596 0.7490; 0.5155 0.7608 0.2488; 0.4838 0.4969 0.9986; 0.4786 0.4940 0.4972; 0.5146 0.2567 0.7456; 0.5110 0.2581 0.2506; 0.2634 0.9868 0.7546; 0.2636 0.9884 0.2547; 0.2337 0.7580 0.0005; 0.2304 0.7619 0.5025; 0.2643 0.4964 0.7472; 0.2641 0.4933 0.2452; 0.2509 0.2610 0.9854; 0.2399 0.2525 0.4961", "O": "0.8621 0.8560 0.8739; 0.8912 0.8697 0.6330; 0.8771 0.8704 0.3729; 0.8717 0.8399 0.1318; 0.9284 0.5902 0.8238; 0.9148 0.5993 0.3418; 0.8114 0.5795 0.0602; 0.8645 0.3473 0.8780; 0.8854 0.3997 0.6249; 0.8693 0.3573 0.3795; 0.8870 0.3520 0.1268; 0.9236 0.1027 0.7931; 0.8132 0.0970 0.5588; 0.9359 0.0918 0.3038; 0.8007 0.0952 0.0782; 0.6153 0.8927 0.8786; 0.6217 0.9061 0.6315; 0.6111 0.8962 0.3702; 0.6301 0.8957 0.1241; 0.6869 0.6604 0.8058; 0.5517 0.6520 0.5758; 0.6721 0.6518 0.2911; 0.5609 0.6651 0.0573; 0.6124 0.3938 0.8758; 0.6397 0.3966 0.6264; 0.6129 0.3977 0.3743; 0.6310 0.3909 0.1241; 0.6745 0.1580 0.8217; 0.5612 0.1638 0.5667; 0.6790 0.1629 0.3189; 0.5511 0.1601 0.0699; 0.3678 0.8555 0.8769; 0.3784 0.8546 0.6277; 0.3638 0.8529 0.3784; 0.3838 0.8591 0.1253; 0.4294 0.5932 0.8211; 0.3050 0.5907 0.5691; 0.4223 0.5915 0.3169; 0.3122 0.5868 0.0694; 0.3691 0.3601 0.8671; 0.3865 0.3578 0.6200; 0.3617 0.3559 0.3683; 0.3845 0.3587 0.1204; 0.4216 0.0984 0.8283; 0.3143 0.0904 0.5762; 0.4272 0.0923 0.3225; 0.2898 0.0875 0.0704; 0.1265 0.8845 0.8727; 0.1323 0.8962 0.6258; 0.1178 0.8946 0.3790; 0.1399 0.8748 0.1363; 0.1772 0.6532 0.8259; 0.0471 0.6626 0.5785; 0.1694 0.6486 0.3359; 0.0680 0.6396 0.0863; 0.1177 0.3932 0.8701; 0.1416 0.3912 0.6192; 0.1206 0.3955 0.3689; 0.1294 0.3515 0.1168; 0.1672 0.1531 0.8304; 0.0607 0.1717 0.5578; 0.1775 0.1563 0.3189"}}, "notes_on_the_results": {"doubts": ["In r²SCAN+rVV10, r²SCAN, PBEsol and HSE06 the tetragonal cell has distorted with the cell's own period, and only 62 to 71% of the Hf and Zr that could have eight bonds keep them. That can halve its permittivity. The other methods are in a less distorted form."]}, "run_times": ["one phase's search with PET-MAD, and its r²SCAN+rVV10 relaxations in our DFT code, 3 runs (94 atoms): 1,169 to 1,734 s each on 4 vCPUs (AMD EPYC).", "one phase's search with PET-MAD, and its r²SCAN+rVV10 relaxations in our DFT code, 3 runs (94 atoms): 2,475 to 4,074 s each on 8 vCPUs (AMD EPYC, Intel Xeon).", "r²SCAN+rVV10 relaxations and responses to fields and strains, for 3 phases, in our DFT code (94 atoms): 3,578 s on 16 vCPUs (Intel Xeon).", "the phases relaxed again in r²SCAN, in our DFT code, with steps from PET-MAD (94 atoms): 118 s on 8 vCPUs (AMD EPYC).", "r²SCAN relaxations and responses to fields and strains, for 3 phases, in our DFT code (94 atoms): 4,688 s on 16 vCPUs (Intel Xeon).", "the phases relaxed again in PBEsol, in our DFT code, with steps from PET-MAD (94 atoms): 294 s on 8 vCPUs (Intel Xeon).", "PBEsol relaxations and responses to fields and strains, for 3 phases, in our DFT code (94 atoms): 1,990 s on 16 vCPUs (Intel Xeon).", "the phases relaxed again in LDA, in our DFT code, with steps from PET-MAD (94 atoms): 244 s on 8 vCPUs (Intel Xeon).", "LDA relaxations and responses to fields and strains, for 3 phases, in our DFT code (94 atoms): 1,059 s on 16 vCPUs (Intel Xeon).", "HSE06 relaxations and responses to fields and strains, for 3 phases, in our DFT code (94 atoms): 12,732 s on 16 vCPUs (AMD EPYC)."]}